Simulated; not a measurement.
{"formula": "Rb2AgEuCl6", "space_group": "Fm-3m", "property": "band gap", "method": {"name": "HSE06, without phonons or spin–orbit coupling", "program": "dft", "known_error": "We have no test on trivalent europium, whose empty 4f level may set the gap, and in our tests on three chalcogenides of divalent europium, whose gaps start from 4f levels, HSE06 was 1 to 1.5 eV narrower than the measured gap."}, "notes": ["HSE06 with spin–orbit coupling isn't set up here for magnets.", "Spin–orbit coupling, which is left out, splits a partly filled f shell, and may change this gap markedly.", "The remaining notes are on the crystal's structure and ground state.", "r²SCAN can make the volume of a compound of divalent Eu 5% too small. It also binds trivalent Eu too weakly, by about 0.6 eV for each Eu atom beyond its usual error, in our test against measurement."], "caution": "The crystal's structure or ground state is in some doubt; see the notes after the results.", "values": {"band_gap_eV": 1.11, "gap_type": "direct", "valence_top_at": "L", "conduction_bottom_at": "L", "least_direct_gap_eV": 1.11, "band_gap_with_spin_orbit_eV": null}, "structure": {"cell": {"a": 10.615}, "sites": [["Rb", "8c", 0.25, 0.25, 0.25], ["Ag", "4a", 0, 0, 0], ["Eu", "4b", 0.5, 0.5, 0.5], ["Cl", "24e", 0.2478, 0, 0]], "relaxed_in": "r²SCAN+rVV10", "starting_structure": "a calculated one from the Materials Project"}, "ground_state": {"method": "r²SCAN+rVV10", "program": "dft", "energy_above_hull_meV_per_atom": 33, "band_gap_eV": 0.0, "magnetic_order": "ferromagnetic", "kind_of_order_is_decided_in_this_method": false}, "notes_on_the_results": {"notes": ["Both edges belong to the majority spin.", "The structure was relaxed as a metal's, since r²SCAN+rVV10 leaves it no gap.", "The remaining notes are on the crystal's structure and ground state.", "Its Eu has a moment of about 6 μB, which marks it as trivalent, or nearly so. The real trivalent ion has no moment in its ground state, since its orbital moment, which is left out here, cancels its spin. r²SCAN+rVV10 also puts its one empty majority-spin 4f level at or just above the Fermi level, which closes any real gap or makes it far too narrow.", "The magnetic order is undecided, since the lowest states are too close to rank with confidence.", "A distortion to a lower symmetry strains the crystal by up to 0.8% and shifts atoms by up to 0.05 Å, which is averaged out in the structure that is given.", "r²SCAN puts europium's filled 4f states too high, which often closes a gap, and then makes its magnetic order unreliable. In that functional the crystal's electrons nearly fill whole bands, so the real one may well be a semiconductor.", "r²SCAN+rVV10 can choose the wrong magnetic order in a metal."]}, "run_times": {"this_property": ["HSE06 single point with band energies (10 atoms, 4×4×4 k-mesh, bands at 5 k-points, spin-polarised): 54 s on 16 vCPUs (Intel Xeon)."]}}